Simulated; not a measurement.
{"formula": "Sc5RuIn4", "space_group": "P4/mmm", "property": "orbital make-up of the electronic states", "method": {"name": "r²SCAN, with Löwdin's projections of the states", "program": "our DFT code", "known_error": "In our tests on 61 crystals, our DFT code and VASP agreed within 0.05 eV on a centre and 1 point on a share nine times in ten, but another choice of orbitals often changes a share by 10 to 60% of itself, and typically moves a centre by 0.1 eV, or by 0.3 for an early metal's d and 0.7 for a metal's p."}, "notes": ["Our DFT code projects the states on free atoms' orbitals, made orthogonal by Löwdin's method, and our own script averages over energy, so counts and shares are approximate.", "A shell's centre is the mean energy of the middle 80% of its filled states, over all its element's atoms, and its marks are the means around their 10% and 90% points. Its count includes its share of the bonds, so a formally empty shell has one too.", "Energies are from the Fermi level, and states are counted down to −12 eV, or −17 for Sc 3d, In 5s and In 5p. A shell may have gaps between its marks, so its centre is a mean and needn't be a level. Weight in a distant band can pull a mark far out, and the centre too.", "Densities of states are of both spins, and are converged to about 5%, except beside narrow peaks and in dips. Those at the Fermi level are averaged over about 0.1 eV, so beside a steep edge they take in its tail.", "The rest of the states lies in shells that aren't named, such as most elements' outer s, or in no orbital, as between the atoms. Most metals' empty p shells aren't projected on, so their neighbours' counts and shares take in part of that weight.", "The d shell of Sc is wide enough to take in part of the neighbours' states, so its weight in the filled states and at the Fermi level can be too high.", "These states are calculated without spin–orbit coupling, which would split In 5p.", "The remaining notes are on the crystal's structure and ground state.", "r²SCAN can give a metal moments that are too large, or that the real one lacks, and can choose the wrong order."], "caution": "The crystal's structure or ground state is in some doubt; see the notes after the results.", "values": {"filled_shells": {"Sc 3d": {"electrons_per_atom": 1.9, "centre_eV": -1.67, "lower_mark_eV": -4.4, "upper_mark_eV": -0.3}, "Ru 4d": {"electrons_per_atom": 7.5, "centre_eV": -2.21, "lower_mark_eV": -3.3, "upper_mark_eV": -1.2}, "In 5s": {"electrons_per_atom": 1.2, "centre_eV": -5.94, "lower_mark_eV": -8.0, "upper_mark_eV": -2.8}, "In 5p": {"electrons_per_atom": 2.4, "centre_eV": -2.57, "lower_mark_eV": -6.2, "upper_mark_eV": -0.7}}, "states_at_the_fermi_level_per_eV_per_atom": 0.53, "mean_states_per_eV_per_atom_in_ranges_from_the_fermi_level": {"−1.5 to 0 eV": 0.64, "−0.3 to 0 eV": 0.51, "0 to 0.3 eV": 0.49, "0 to 1.5 eV": 0.73}, "shares_at_the_fermi_level_percent": {"Sc 3d": 62, "In 5p": 22, "Ru 4d": 9, "In 5s": 2, "the rest": 6}, "states_at_the_fermi_level_per_eV_per_atom_of_its_element": {"Sc 3d": 0.65, "Ru 4d": 0.46, "In 5s": 0.023, "In 5p": 0.29}}, "structure": {"cell": {"a": 3.25, "c": 20.067}, "sites": [["Sc", "1a", 0, 0, 0], ["Sc", "2g", 0, 0, 0.212], ["Sc", "2g", 0, 0, 0.4242], ["Ru", "1d", 0.5, 0.5, 0.5], ["In", "2h", 0.5, 0.5, 0.1059], ["In", "2h", 0.5, 0.5, 0.3159]], "relaxed_in": "r²SCAN", "starting_structure": "a calculated one from the Alexandria database"}, "ground_state": {"method": "r²SCAN", "program": "our DFT code", "energy_above_hull_meV_per_atom": 8, "magnetic_order": "ferrimagnetic", "kind_of_order_is_decided_in_this_method": false}, "notes_on_the_results": {"notes": ["Within 1.5 eV of the Fermi level the density of states, per eV and atom and averaged over about 0.1 eV, is highest (1.04) at the upper end of that range. Within 1.5 eV of the Fermi level it is lowest (0.42) at +0.45 eV.", "The remaining notes are on the crystal's structure and ground state.", "The magnetic order is undecided, since the lowest states are too close to rank with confidence."]}, "run_times": {"this_property": ["Our DFT code, r²SCAN single point with density of states (10 atoms, 363 k-points, 1,600-point k-mesh for the density of states, spin-polarised): 44 s on 16 vCPUs (AMD EPYC)."]}}